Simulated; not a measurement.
{"formula": "MgZn2N2", "space_group": "P-3m1", "property": "point defect", "of": {"defect": "Mg vacancy"}, "method": {"name": "r²SCAN supercell at one k-point, searched from several starting structures in PBEsol, corrected for its size, and set against HSE06's band edges", "program": "VASP 6.6.1, with our DFT code for the band edges and the permittivity, and pydefect 0.10.1 for the correction"}, "notes": ["Charges from +2 to −2 were calculated, in a supercell of 90 atoms whose images lie 9.9 Å apart. There, at one mean-value k-point, away from Γ, VASP relaxed 17 defect structures with PBEsol, and then, with r²SCAN, the best at each charge that the defect held. A relaxation stops, often at its first step in the second functional, once it is predicted to gain under 4 meV more in the first or 8 meV in the second, and that gain is counted. One that runs out of steps may have up to 50 meV left. The size correction (after Kumagai and Oba) uses a static permittivity of 18 to 59 by axis.", "At a charge of 0 or above, the vacancy's holes can bond the anions around it in many ways. So further starting structures brought those anions together, or moved one towards the empty site. The most promising new structures, if any, were also relaxed in r²SCAN, and count where it finds them clearly lower. A still lower one isn't ruled out.", "Only the nearest neighbours are listed, so longer bonds may be left out."], "caution": "Some of these results are doubtful; see the notes after them.", "structure": {"cell": {"a": 3.309, "c": 5.73}, "sites": [["Mg", "1a", 0, 0, 0], ["Zn", "2d", "1/3", "2/3", 0.3476], ["N", "2d", "1/3", "2/3", 0.7665]], "relaxed_in": "r²SCAN", "starting_structure": "a calculated one from the Alexandria database"}, "values": {"host_band_gap_eV": 1.45, "stable_charges": [0, -1, -2], "further_charges_may_be_stable": true, "transition_levels": [{"charges": "0/-1", "above_valence_band_eV": 0.01, "below_conduction_band_eV": 1.44, "kind": "shallow acceptor"}, {"charges": "-1/-2", "above_valence_band_eV": 0.06, "below_conduction_band_eV": 1.39, "kind": "shallow acceptor"}], "formation_energy_with_fermi_level_at_valence_band_top_eV": {"+2": 2.43, "0": 2.37, "-1": 2.39, "-2": 2.44}, "formation_energy_with_fermi_level_in_mid_gap_eV": 0.99, "growth_for_these_energies": {"chemical_potentials_from_elements_at_0_K_eV": {"Mg": -1.62}, "in_equilibrium_with": ["the phases into which the crystal would decompose, in its place", "elemental Zn", "solid Zn₃N₂ from the Materials Project", "solid Mg₃Zn₃N₄ from our own calculations"]}}, "ground_state": {"method": "r²SCAN", "program": "our DFT code", "energy_above_hull_meV_per_atom": 30, "magnetic_order": "none"}, "notes_on_the_results": {"notes": ["Aligned by the mean electrostatic potential, HSE06's valence-band top lies 0.64 eV below r²SCAN's, and its conduction-band bottom 0.10 eV above r²SCAN's, whose gap is 0.71 eV with the supercell's settings. Unless it is said below, a deep level stays put while those edges move, so its depth changes by that edge's shift.", "The level (0/−1) is shallow: no deeper state of its hole was found by a search that began in PBEsol, and a hydrogen-like model with a calculated band mass of 0.76 free-electron masses binds it by roughly 0.015 eV. The level (−1/−2) is shallow: no deeper state of its hole was found by a search that began in PBEsol, and a hydrogen-like model with a calculated band mass of 0.76 free-electron masses binds it by roughly 0.058 eV. No positive state was found to be stable in the gap (though +2 misses by only 0.06 eV).", "At a charge of −2, its 6 nearest N (at first 2.33 Å away) move about 0.15 Å outwards, and its 6 nearest Zn (at first 2.76 Å away) move about 0.45 Å inwards.", "At a charge of +2 it or the atoms near it can rearrange, but the best such structure that was found misses being stable by 0.06 eV where it comes nearest: one N atom nearby moves 2.1 Å, and then has 2 N at 1.32 to 1.35 Å, while one other N atom moves 1.2 Å towards the site.", "By these energies the crystal can't form from N₂ at 1000 K and 1 bar (−1.03 eV for N), so, of the growths that its competing phases allow, the one that needs the least of that gas is taken, whether or not it is the best. These energies put the crystal 30 meV per atom above its competing phases of other formulas, so it is taken as level with them, which narrows the chemical potentials' range or fixes them.", "With the Fermi level at the valence-band top, Zn on Mg's site and a distant vacancy of Zn together cost 0.5 eV less, so there this vacancy may turn into such a pair.", "With the Fermi level at the valence-band top, the formation energy is 3.25 eV at a charge of +1. By these runs that charge is never stable, and in a larger cell the defect may not keep it.", "With the Fermi level less than 0.23 eV below the conduction-band bottom its energy is below zero, so it would form until it had pushed the Fermi level back.", "The remaining notes are on the crystal's structure and ground state.", "At its size, the gap in r²SCAN is typically 20 to 40% too narrow, by our tests, and can be under half the real one."], "on_the_method": {"known_error": "This sort of defect wasn't checked systematically, but donors' levels deeper than 0.1 eV were 0.4 eV from measured ones on average, and anion vacancies' 0.6 eV; formation energies were 0.5 eV off for Schottky and Frenkel pairs, nearly all in halides, and a like calculation of neutral oxygen vacancies was 0.8 eV off."}}, "run_times": {"this_property": ["Our DFT code, r²SCAN single point (5 atoms, 196 k-points): 4 s on 4 vCPUs (AMD EPYC).", "Our DFT code, HSE06 single point (5 atoms, 320 k-points): 12 s on 16 vCPUs (AMD EPYC).", "Our DFT code, r²SCAN single point with band energies (5 atoms, 375 k-points, bands at 4 k-points): 5 s on 4 vCPUs (AMD EPYC).", "Our DFT code, r²SCAN DFPT Γ-point phonons, permittivity and Born charges with their ground state (5 atoms, 847 k-points, further k-points of its own for the field's response): 34 s on 4 vCPUs (Intel Xeon 6975P-C).", "pydefect, finite-size charge corrections, 17 runs: 2 to 3 s each on 4 vCPUs (AMD EPYC), summing to 42 s.", "Its runs, timed or not, include those on the perfect crystal, and any on an element, but not those behind its hull of competing phases."]}}